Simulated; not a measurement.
{"formula": "Bi2Ti4O11", "space_group": "C2/c", "property": "Seebeck coefficient against doping and temperature", "of": {"carriers": "holes"}, "method": {"name": "Boltzmann equation at a constant relaxation time, on r²SCAN's bands with spin–orbit coupling", "program": "The DFT code and BoltzTraP2 26.3.1", "known_error": "In our only tests with gaps over 1 eV in r²SCAN, on three oxides and TiCoSb, whose gaps reach 2.2 eV, it fell short of all 14 measured coefficients, typically by a third. Our checks add no k-points between the lines that a note describes, so a value can occasionally be off by several times what they show, above all where many bands cross near an edge, as in a supercell."}, "notes": ["Each mass is that of one parabolic band with as many holes and the same conductivity or Seebeck coefficient.", "While one sign of carrier conducts, the coefficient depends on how the relaxation time changes with energy, and not on its length. The second set of values has scattering in proportion to the density of states, which in doped crystals missed measurements by more, nearly always falling short, and sometimes had the wrong sign.", "The highest power factor is sought among the dopings of 10¹⁷ to 10²¹ per cm³ that give the coefficient the carriers' own sign, and leave the Fermi level within 0.5 eV of the gap.", "Doping only moves the Fermi level in the static crystal's bands, which is crude at 10²¹ per cm³. Phonon drag and polarons are left out, and whether the crystal can be so doped or so heated isn't calculated."], "caution": "Some of these results are doubtful; see the notes after them.", "values": {"net_doping_per_cm3": [1e+18, 1e+19, 1e+20, 1e+21], "seebeck_coefficient_microvolt_per_K": {"300 K": [647, 449, 251, 67], "600 K": [707, 509, 311, 119], "900 K": [750, 552, 354, 163]}, "seebeck_coefficient_with_scattering_by_density_of_states_microvolt_per_K": {"300 K": [638, 440, 241, 56], "600 K": [690, 492, 293, 95], "900 K": [720, 522, 323, 124]}, "seebeck_coefficient_by_axis_microvolt_per_K": {"best conducting": {"300 K": [654, 456, 258, 77], "600 K": [716, 518, 320, 126], "900 K": [754, 556, 358, 163]}, "second": {"300 K": [630, 432, 233, 39], "600 K": [679, 480, 281, 83], "900 K": [725, 527, 329, 145]}, "third": {"300 K": [654, 456, 259, 78], "600 K": [751, 553, 357, 189], "900 K": [834, 636, 439, 253]}}, "conductivity_over_relaxation_time_1e18_per_ohm_m_s": {"300 K": [0.013, 0.13, 1.3, 11], "600 K": [0.011, 0.11, 1.1, 9.4], "900 K": [0.0093, 0.093, 0.92, 8.1]}, "conductivity_over_relaxation_time_by_axis_1e18_per_ohm_m_s": {"best conducting": {"300 K": [0.027, 0.27, 2.6, 24], "600 K": [0.024, 0.24, 2.4, 22], "900 K": [0.021, 0.21, 2.1, 19]}, "second": {"300 K": [0.012, 0.12, 1.1, 7.9], "600 K": [0.0084, 0.084, 0.81, 5.8], "900 K": [0.0062, 0.061, 0.6, 4.7]}, "third": {"300 K": [0.0008, 0.008, 0.079, 0.72], "600 K": [0.00078, 0.0078, 0.078, 0.79], "900 K": [0.00089, 0.0089, 0.09, 0.96]}}, "fermi_level_below_the_valence_band_top_eV": {"300 K": [-0.14, -0.08, -0.02, 0.09], "600 K": [-0.33, -0.21, -0.09, 0.07], "900 K": [-0.53, -0.35, -0.17, 0.04]}, "conductivity_mass_in_electron_masses": {"300 K": [2.1, 2.1, 2.2, 2.6], "600 K": [2.5, 2.5, 2.6, 3.0], "900 K": [3.0, 3.0, 3.1, 3.5]}, "seebeck_mass_in_electron_masses": {"300 K": [3.3, 3.3, 3.2, 2.3], "600 K": [2.6, 2.6, 2.6, 2.2], "900 K": [2.4, 2.4, 2.4, 2.3]}, "highest_power_factor_over_relaxation_time_1e10_W_per_m_K2_s": {"300 K": 9.4, "600 K": 16, "900 K": 22}, "doping_at_that_power_factor_per_cm3": {"300 K": 3e+20, "600 K": 5e+20, "900 K": 9e+20}, "seebeck_coefficient_at_that_power_factor_microvolt_per_K": {"300 K": 173, "600 K": 181, "900 K": 175}, "gap_of_these_bands_eV": 2.55}, "structure": {"cell": {"a": 14.673, "b": 3.805, "c": 15, "beta": 93.01}, "sites": [["Bi", "8f", 0.1788, 0.1717, 0.3197], ["Ti", "8f", 0.0522, 0.2508, 0.6403], ["Ti", "8f", 0.1464, 0.26, 0.0171], ["O", "4e", 0, 0.7718, 0.25], ["O", "8f", 0.054, 0.2496, 0.9254], ["O", "8f", 0.0786, 0.2519, 0.1285], ["O", "8f", 0.1376, 0.2469, 0.5345], ["O", "8f", 0.1839, 0.259, 0.7228], ["O", "8f", 0.2308, 0.2335, 0.9171]], "relaxed_in": "r²SCAN", "starting_structure": "a measured one from the Crystallography Open Database"}, "ground_state": {"method": "r²SCAN", "program": "dft", "energy_above_hull_meV_per_atom": 0, "magnetic_order": "none"}, "notes_on_the_results": {"notes": ["The bands have a gap of 2.55 eV, against a gap of 2.56 eV without spin–orbit coupling.", "The sums count the calculated bands' states within 1.2 eV of the band edges, with BoltzTraP2's limit on the Fermi function's argument (fd._FD_XMAX) set to 60. For the second set, our script finds the mean squared velocity at each energy in bins of 0.005 meV, on up to eight randomly shifted k-meshes.", "BoltzTraP2 interpolated the bands from 1,047 k-points that symmetry leaves distinct, and misses further points near the edges by about 1 meV. The crystal's lattice planes lie up to 15.0 Å apart, so each k-point near a band edge was put on a line of 16 across the zone, at right angles to those planes. As a check, the sums were repeated with lines of half as many, and with a Fourier series that is smoother from one line to the next, each time with other random shifts. That changes the given tables of Seebeck coefficients and conductivities by 4% or less, with a coefficient's size taken as at least 86 μV/K and at most 500.", "The values without an axis are for grains of all orientations side by side. In so low a symmetry the axes are the conductivity's principal ones, which are found anew at each doping and temperature. It can conduct under 5% as well along the third as it does at best, so the coefficient there is of little use.", "The remaining notes are on the crystal's structure and ground state.", "Without spin–orbit coupling, a wide gap in r²SCAN of an oxide of Bi is typically within about 10% of the measured edge of absorption."]}, "run_times": {"this_property": ["r²SCAN+SOC single point with band energies, 4 runs (34 atoms, 24 k-points): from 41 s (bands at 34 k-points) to 1.7 min (bands at 75 k-points) on 16 vCPUs (AMD EPYC), summing to 5.2 min.", "r²SCAN+SOC single point with band energies, 7 runs (34 atoms, 24 k-points): from 2.0 min to 26 min (both of those: bands at 120 k-points) on 16 vCPUs (Intel Xeon), summing to 53 min.", "BoltzTraP2, band interpolation and Boltzmann transport, 3 runs (34 atoms, 30 bands): from 32 s (531 irreducible k-points) to 56 s (1,047 irreducible k-points) on 4 vCPUs (AMD EPYC), summing to 2.3 min.", "Together these used 16 vCPU-hours."]}}